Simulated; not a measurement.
{"material": "amorphous SiO₂/largely crystalline HfO₂ with an oxide layer of 50% Ga and 50% Po", "family": "dipole layers between amorphous silica and largely crystalline hafnia", "design": {"dopant": "Ga", "codopant": "Po", "share": 50}, "added_cations_1e14_per_cm2": {"Ga": 3.63, "Po": 3.63}, "method": "Learned potentials made this structure. NEP89 quenched the two films, and PET-MAD relaxed them, and then, with every mass set to 25 u, melted the middle of the stack at 5000 K, held it at 3200 K for 4.5 ps, cooled it to 1400 K in 9 ps and then to 100 K, and relaxed it. r²SCAN at 500 eV (PAW, Γ point, dipole correction) then relaxed it for up to 12 steps, towards 0.12 eV/Å. Atoms tagged 0 stayed where the potentials put them, and those tagged 2 moved as one body. The undoped stacks' and crystalline oxides' values were calculated beforehand in the DFT code, with the same PAW files. A threshold shift is the vacuum step of a blank, which is the same stack with a layer of HfO₂, less this stack's.", "check_against_measurements": "This method missed its check: for six elements, differences between mean shifts were 0.32 V off, where 0.25 was allowed and predicting no change gives 0.44. That supports a large change's direction, and not its size. The other quantities are unchecked. No measured shift was compared for Ga. No measured shift was compared for Po.", "limits": "There is no silicon channel, gate metal or fixed charge, and the layer was put at the interface by hand. The potentials have no explicit long-range electrostatics. PET-MAD's energies favour large dipoles more than r²SCAN's do, so it probably exaggerates differences between layers. The slab's free faces can set its gap. The melt's height is fixed by an assumed volume for each oxide, which the added thickness mostly repeats.", "note": "This is one small glass. Its step scatters from glass to glass by 0.6 to 1.2 V, depending on the layer, so only the mean of many is a prediction. A state's shares are as the DFT code divides it among the atoms, and another division would give other shares.", "zero_of_the_shifts": "The blank only adds HfO₂ to HfO₂, which should shift nothing, yet its vacuum step lies 0.26 ± 0.05 V from that of the stack with no layer, for an unknown cause. So the zero of these shifts is unsure by about that much, and those from the blank were mostly more negative than the measured ones.", "threshold_shift_of_all_cells_V": {"mean": -0.516, "standard_error": 0.066, "cells": 127, "mean_from_the_stack_with_no_layer": -0.252}, "r2SCAN": {"vacuum_step_hafnia_less_silica_eV": -0.092, "slab_gap_eV": 2.579, "highest_filled_state_shares": {"O": 0.95, "Si": 0.0, "Hf": 0.05, "Po": 0.0, "Ga": 0.0}, "lowest_empty_state_shares": {"O": 0.42, "Si": 0.02, "Hf": 0.03, "Po": 0.52, "Ga": 0.01}, "threshold_shift_V": -1.457, "largest_force_left_eV_per_angstrom": 0.078, "dopants": {"Ga": {"effective_coordination_number": 4.15, "oxygen_bond_angstrom": 1.87, "share_of_its_oxygens_on_Si": 0.33, "share_of_its_oxygens_on_Hf": 0.67}, "Po": {"effective_coordination_number": 4.1, "oxygen_bond_angstrom": 2.117, "share_of_its_oxygens_on_Si": 0.33, "share_of_its_oxygens_on_Hf": 0.72}}, "Si_O_Si_bridges": 39, "oxygens_on_one_Si": 18, "O_O_bonds": 0}, "structure_from_the_learned_potentials": {"cell_angstrom": [10.5, 10.5, 29.0], "elements": "O O Si O O O O O O O Si O O O Si Si O O Si Si O O Si Si O O Si O Si Si O Si Si Si Si Si O Si Si O Si O Si O O O O O Si O O O O O O Si O O O O O O O Si O O Si O O O O O Hf O O Hf O O O O O Hf Hf Hf O Hf O O O O Hf O O O Hf O O Hf Hf O O O O O O O Hf O O O Hf Hf Hf O O O O O O O O Hf O O O Hf Hf Hf O Hf O Hf O O Hf O O O O Hf Hf Hf O O O O Po Ga O Ga O Po O O O O O Po O O O Ga Ga O O Po", "tags": "0101110100101101000010010111110001110000000001010000111101111101111110002112122122111122222122111122112112122111211221212211211212222112112212211111111111111111111111", "positions_angstrom": [[8.918, 8.432, 8.306], [3.229, 1.755, 11.317], [9.775, 1.052, 7.072], [7.604, 9.95, 10.039], [9.669, 8.85, 11.094], [6.849, 1.904, 13.243], [4.837, 8.443, 7.904], [8.942, 5.713, 16.068], [6.283, 1.078, 8.52], [0.777, 1.049, 6.485], [5.166, 1.226, 19.072], [5.702, 6.305, 5.476], [5.454, 0.492, 11.009], [5.327, 6.452, 9.924], [7.134, 6.383, 6.348], [3.858, 0.268, 11.062], [3.78, 4.45, 5.221], [2.109, 9.531, 5.36], [1.842, 8.138, 6.202], [5.511, 2.351, 7.874], [9.138, 0.33, 13.929], [2.535, 3.349, 7.174], [4.111, 5.93, 5.871], [8.328, 3.503, 10.333], [6.579, 3.515, 7.652], [8.382, 3.257, 15.542], [0.198, 1.716, 9.96], [4.348, 6.486, 13.973], [9.589, 7.103, 15.492], [8.577, 8.65, 9.91], [4.159, 5.885, 7.495], [8.142, 3.76, 7.374], [2.794, 3.078, 8.744], [3.007, 3.387, 11.445], [5.904, 6.214, 13.785], [2.934, 6.883, 14.567], [8.94, 2.442, 6.773], [2.239, 0.499, 6.058], [9.228, 8.556, 6.716], [8.087, 7.658, 5.946], [5.133, 6.892, 8.339], [8.111, 5.044, 6.348], [3.501, 2.99, 5.91], [4.367, 2.756, 8.943], [4.866, 2.257, 6.4], [1.755, 3.501, 12.542], [2.849, 6.98, 5.553], [7.485, 4.752, 11.003], [3.508, 9.333, 8.234], [3.264, 0.193, 7.339], [6.653, 6.576, 7.89], [2.259, 8.384, 7.77], [7.824, 7.266, 10.288], [6.36, 6.682, 12.331], [2.672, 8.958, 17.612], [2.555, 9.821, 13.699], [0.204, 7.961, 6.258], [2.62, 4.125, 10.034], [7.451, 2.156, 10.486], [4.341, 4.064, 12.043], [6.039, 10.294, 15.574], [2.603, 6.151, 15.971], [8.663, 4.085, 8.884], [6.724, 0.778, 10.05], [3.45, 9.877, 9.758], [6.761, 6.801, 15.028], [6.725, 6.236, 10.82], [1.601, 2.068, 9.189], [9.715, 6.856, 13.863], [9.102, 10.183, 6.463], [2.8, 1.732, 5.128], [9.939, 0.973, 8.692], [10.373, 7.971, 23.446], [4.905, 0.093, 20.206], [5.912, 2.735, 15.705], [6.873, 2.724, 23.448], [9.431, 7.774, 19.084], [1.626, 4.017, 23.82], [3.373, 1.248, 22.059], [8.624, 0.758, 16.509], [10.372, 9.223, 21.862], [3.373, 2.722, 23.446], [3.935, 9.887, 16.338], [10.117, 4.132, 19.699], [2.823, 3.523, 17.927], [7.349, 1.455, 15.083], [8.623, 1.578, 23.873], [3.373, 6.499, 22.061], [6.874, 6.498, 22.06], [8.622, 9.267, 23.82], [8.624, 5.386, 22.348], [3.27, 3.582, 14.97], [10.374, 6.501, 22.057], [1.622, 1.576, 23.871], [6.865, 8.588, 16.325], [2.993, 0.462, 14.782], [1.74, 10.438, 20.241], [1.484, 6.868, 17.857], [3.373, 7.972, 23.448], [5.123, 1.576, 23.872], [1.587, 7.888, 19.611], [0.976, 9.71, 13.479], [10.373, 1.25, 22.06], [2.967, 8.529, 14.671], [6.711, 1.602, 18.713], [5.124, 6.826, 23.872], [6.992, 4.761, 16.158], [6.872, 9.222, 21.864], [10.372, 3.973, 21.866], [3.434, 9.876, 12.351], [0.068, 9.312, 19.742], [6.838, 3.664, 19.753], [6.874, 7.971, 23.447], [3.251, 6.06, 18.462], [1.528, 4.83, 20.253], [5.119, 4.017, 23.821], [8.62, 4.018, 23.822], [6.159, 4.607, 14.048], [6.873, 1.249, 22.06], [7.453, 4.164, 17.959], [8.626, 6.826, 23.873], [5.123, 0.136, 22.347], [8.641, 2.638, 20.08], [5.273, 5.131, 20.146], [3.373, 3.972, 21.862], [3.416, 4.32, 19.648], [8.711, 1.126, 18.655], [1.622, 0.137, 22.345], [4.815, 2.702, 19.668], [5.123, 5.387, 22.348], [5.122, 9.266, 23.821], [8.622, 0.137, 22.347], [6.873, 3.971, 21.864], [10.35, 10.409, 18.074], [3.306, 9.211, 19.622], [1.621, 9.267, 23.818], [8.805, 10.364, 20.221], [5.118, 5.222, 16.826], [3.373, 9.221, 21.863], [10.373, 2.722, 23.448], [10.049, 3.85, 16.444], [1.622, 5.387, 22.348], [1.622, 6.826, 23.872], [8.534, 5.21, 20.218], [1.941, 6.573, 13.29], [0.448, 7.525, 16.236], [10.328, 10.444, 15.72], [3.464, 4.486, 16.561], [8.776, 8.521, 15.602], [4.919, 6.788, 17.949], [0.288, 5.209, 17.918], [7.412, 8.002, 19.517], [0.544, 2.087, 15.512], [6.873, 6.941, 17.773], [0.514, 4.459, 14.62], [4.897, 8.136, 16.547], [0.456, 0.779, 11.214], [0.33, 5.488, 12.881], [9.862, 3.005, 10.688], [4.283, 0.604, 17.862], [7.31, 9.497, 18.111], [10.068, 10.166, 12.338], [1.692, 2.934, 14.36], [10.025, 2.734, 18.092], [4.921, 8.01, 19.373], [5.043, 2.849, 13.697]]}, "structure_after_r2SCAN": {"cell_angstrom": [10.5, 10.5, 29.0], "elements": "O O Si O O O O O O O Si O O O Si Si O O Si Si O O Si Si O O Si O Si Si O Si Si Si Si Si O Si Si O Si O Si O O O O O Si O O O O O O Si O O O O O O O Si O O Si O O O O O Hf O O Hf O O O O O Hf Hf Hf O Hf O O O O Hf O O O Hf O O Hf Hf O O O O O O O Hf O O O Hf Hf Hf O O O O O O O O Hf O O O Hf Hf Hf O Hf O Hf O O Hf O O O O Hf Hf Hf O O O O Po Ga O Ga O Po O O O O O Po O O O Ga Ga O O Po", "tags": "0101110100101101000010010111110001110000000001010000111101111101111110002112122122111122222122111122112112122111211221212211211212222112112212211111111111111111111111", "positions_angstrom": [[8.918, 8.432, 8.306], [3.335, 1.608, 11.271], [9.775, 1.052, 7.072], [7.788, 10.033, 10.039], [9.793, 8.734, 11.019], [7.083, 1.558, 13.077], [4.837, 8.443, 7.904], [9.254, 5.432, 15.964], [6.283, 1.078, 8.52], [0.777, 1.049, 6.485], [5.523, 0.883, 18.912], [5.702, 6.305, 5.476], [5.554, 0.366, 10.962], [5.319, 6.439, 9.913], [7.134, 6.383, 6.348], [3.968, 0.14, 11.049], [3.78, 4.45, 5.221], [2.109, 9.531, 5.36], [1.842, 8.138, 6.202], [5.511, 2.351, 7.874], [9.366, 0.068, 13.876], [2.535, 3.349, 7.174], [4.111, 5.93, 5.871], [8.345, 3.51, 10.332], [6.579, 3.515, 7.652], [8.677, 2.98, 15.269], [0.212, 1.687, 9.966], [4.601, 6.036, 14.022], [9.918, 6.818, 15.421], [8.635, 8.647, 9.905], [4.159, 5.885, 7.495], [8.142, 3.76, 7.374], [2.794, 3.078, 8.744], [3.19, 3.249, 11.409], [6.154, 5.973, 13.713], [3.17, 6.532, 14.473], [8.94, 2.442, 6.773], [2.239, 0.499, 6.058], [9.228, 8.556, 6.716], [8.087, 7.658, 5.946], [5.133, 6.892, 8.339], [8.111, 5.044, 6.348], [3.501, 2.99, 5.91], [4.367, 2.756, 8.943], [4.866, 2.257, 6.4], [1.966, 3.278, 12.529], [2.849, 6.98, 5.553], [7.532, 4.783, 10.977], [3.508, 9.333, 8.234], [3.264, 0.193, 7.339], [6.653, 6.576, 7.89], [2.259, 8.384, 7.77], [7.77, 7.333, 10.257], [6.392, 6.662, 12.299], [3.025, 8.656, 17.501], [2.746, 9.499, 13.63], [0.204, 7.961, 6.258], [2.661, 4.066, 10.076], [7.416, 2.206, 10.456], [4.567, 3.869, 11.924], [6.364, 9.988, 15.427], [2.843, 5.787, 15.874], [8.663, 4.085, 8.884], [6.8, 0.775, 10.029], [3.452, 9.812, 9.758], [7.067, 6.54, 14.911], [6.738, 6.243, 10.783], [1.598, 2.066, 9.178], [10.042, 6.598, 13.794], [9.102, 10.183, 6.463], [2.8, 1.732, 5.128], [9.939, 0.973, 8.692], [10.759, 7.567, 23.274], [5.278, -0.274, 20.019], [6.219, 2.481, 15.526], [7.259, 2.319, 23.276], [9.808, 7.4, 18.922], [2.012, 3.612, 23.648], [3.759, 0.844, 21.887], [8.92, 0.489, 16.401], [10.757, 8.818, 21.69], [3.759, 2.318, 23.274], [4.239, 9.577, 16.216], [10.497, 3.728, 19.557], [3.21, 3.136, 17.8], [7.668, 1.154, 14.911], [9.009, 1.173, 23.701], [3.759, 6.095, 21.889], [7.26, 6.094, 21.888], [9.007, 8.862, 23.648], [9.009, 4.982, 22.176], [3.57, 3.206, 14.862], [10.76, 6.096, 21.885], [2.008, 1.171, 23.699], [7.176, 8.301, 16.204], [3.144, 0.117, 14.747], [2.107, 10.07, 20.055], [1.786, 6.454, 17.764], [3.759, 7.568, 23.276], [5.509, 1.172, 23.7], [1.968, 7.506, 19.484], [1.184, 9.402, 13.344], [10.758, 0.845, 21.888], [3.228, 8.179, 14.522], [7.067, 1.258, 18.545], [5.51, 6.422, 23.7], [7.326, 4.475, 16.021], [7.258, 8.817, 21.692], [10.758, 3.569, 21.694], [3.651, 9.69, 12.314], [0.449, 8.93, 19.584], [7.23, 3.32, 19.577], [7.26, 7.567, 23.275], [3.606, 5.698, 18.304], [1.905, 4.468, 20.07], [5.505, 3.613, 23.649], [9.006, 3.614, 23.65], [6.563, 4.377, 13.816], [7.259, 0.845, 21.889], [7.932, 3.768, 17.745], [9.011, 6.421, 23.701], [5.509, -0.268, 22.176], [8.989, 2.253, 19.946], [5.676, 4.777, 19.943], [3.759, 3.568, 21.69], [3.799, 3.953, 19.497], [9.04, 0.751, 18.532], [2.008, -0.268, 22.173], [5.196, 2.349, 19.536], [5.509, 4.982, 22.176], [5.508, 8.862, 23.649], [9.008, -0.267, 22.175], [7.259, 3.567, 21.692], [10.68, 10.025, 17.883], [3.68, 8.828, 19.495], [2.007, 8.862, 23.646], [9.188, 9.964, 20.058], [5.449, 4.882, 16.662], [3.759, 8.816, 21.691], [10.759, 2.318, 23.276], [10.267, 3.489, 16.354], [2.008, 4.982, 22.176], [2.008, 6.422, 23.701], [8.904, 4.819, 20.037], [2.226, 6.21, 13.17], [0.781, 7.236, 16.167], [10.608, 10.137, 15.671], [3.786, 4.143, 16.436], [9.105, 8.24, 15.537], [5.259, 6.448, 17.798], [0.596, 4.818, 17.787], [7.785, 7.599, 19.361], [0.797, 1.75, 15.419], [7.214, 6.573, 17.607], [0.803, 4.17, 14.608], [5.212, 7.825, 16.422], [0.488, 0.733, 11.2], [0.583, 5.16, 12.864], [9.872, 2.98, 10.692], [4.654, 0.328, 17.671], [7.668, 9.134, 17.999], [10.243, 9.983, 12.29], [1.958, 2.626, 14.318], [10.398, 2.328, 17.968], [5.303, 7.641, 19.238], [5.393, 2.655, 13.551]]}, "run_times": ["melt and quench of 2 cells with the learned potential PET-MAD, 64 runs (166 atoms): 2,006 to 6,921 s each on 4 vCPUs (AMD EPYC, Intel Xeon).", "r²SCAN relaxation, 128 runs (166 atoms): 451 to 1,874 s each on 16 vCPUs (AMD EPYC, Intel Xeon).", "HSE06 single point, 4 runs (166 atoms): 658 to 1,834 s each on 16 vCPUs (AMD EPYC, Intel Xeon)."]}